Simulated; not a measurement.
{"formula": "Mg4Pd7Pt", "space_group": "P-1", "property": "relaxed structure and formation energy", "method": {"name": "r²SCAN", "program": "dft", "known_error": "On alloys and other crystals with few anions or none in our tests, it missed measured formation enthalpies by 0.05 eV per atom and volumes by 1.5% on average. Its competing phases and elements may have used any of our builds. Put on one zero, their energies agreed within 0.13 meV per atom in nine of ten, but about one magnetic run in fifty ended in another state."}, "notes": ["A learned potential took the relaxation's first steps, and DFT finished it. No distortion of lower symmetry was looked for, except any that an order of spins or orbitals brings, so the crystal may be unstable against one.", "The values with spin–orbit coupling rest on a further run, with no atom moved. All the others leave it out.", "The hull is built from a list of measured and predicted phases of these elements, in the same method. Most of those were relaxed by a learned potential and then loosely by DFT, which in a few left the potential's cell as it was.", "In our tests the cohesive energies of 22 transition metals missed by 0.4 eV per atom on average, and a compound carries its elements' errors in proportion.", "The states at the Fermi level are averaged over about 0.1 eV.", "A label such as Mg1 counts that element's sites, in the structure's order.", "The formation energy is relative to hcp Mg, fcc Pd (ferromagnetic in r²SCAN, unlike the real metal; the moments lower that metal by about 10 meV per Pd atom) and fcc Pt.", "Our list of phases has no other structure of this formula, so none was compared."], "values": {"formation_energy_eV_per_atom": -0.54, "energy_above_hull_meV_per_atom": 63, "cohesive_energy_eV_per_atom": 3.98, "band_gap_eV": 0.0, "states_at_fermi_level_per_eV_per_atom": 0.41, "unenhanced_sommerfeld_coefficient_mJ_per_K2_per_mol_of_atoms": 0.97, "density_g_per_cm3": 9.26, "volume_Å3_per_atom": 15.5, "magnetic_order": "none", "formation_energy_with_spin_orbit_eV_per_atom": -0.532, "band_gap_with_spin_orbit_eV": 0.0, "states_at_fermi_level_with_spin_orbit_per_eV_per_atom": 0.42, "dimensions_of_bonding": 3, "is_polar": false, "nearest_neighbours_Å": {"Mg–Pd": 2.62, "Mg–Pt": 2.74}, "neighbours": {"Mg1 and Mg2": "8 Pd at 2.62 to 2.83 Å, 1 Pt at 2.74 to 2.79 Å and 3 Mg at 2.92 to 3.21 Å", "Pd1": "4 Mg (2 at 2.74 and 2 at 2.81 Å), 2 Pt at 2.77 Å and 6 Pd (2 at 2.79, 2 at 2.82 and 2 at 2.83 Å) [cuboctahedron]", "Pd2 and Pd4": "5 Mg at 2.73 to 2.83 Å, 6 Pd at 2.76 to 2.94 Å and 1 Pt at 2.77 to 2.87 Å [cuboctahedron]", "Pd3": "4 Mg (2 at 2.62, 1 at 2.70 and 1 at 2.72 Å), 7 Pd at 2.76 to 2.94 Å and 1 Pt at 2.84 Å [cuboctahedron]", "Pt": "4 Mg (2 at 2.74 and 2 at 2.79 Å) and 8 Pd (4 at 2.77, 2 at 2.84 and 2 at 2.87 Å) [cuboctahedron]"}, "lowest_mixture_of_other_formulas": [{"formula": "MgPd2", "space_group": "Pnma", "share_of_atoms": 0.875, "formation_energy_eV_per_atom": -0.587, "structure_is_from": "the Materials Project"}, {"formula": "MgPt3", "space_group": "Pm-3m", "share_of_atoms": 0.083, "formation_energy_eV_per_atom": -0.625, "structure_is_from": "the Materials Project"}, {"formula": "MgPt", "space_group": "P4/mmm", "share_of_atoms": 0.042, "formation_energy_eV_per_atom": -0.912, "structure_is_by_analogy": true}], "energy_above_that_mixture_meV_per_atom": 63}, "structure": {"cell": {"a": 5.537, "b": 6.221, "c": 6.262, "alpha": 73.07, "beta": 64.81, "gamma": 78.36}, "sites": [["Mg", "2i", 0.1011, 0.3138, 0.1902], ["Mg", "2i", 0.3371, 0.3123, 0.6547], ["Pd", "1a", 0, 0, 0], ["Pd", "2i", 0.1766, 0.6641, 0.3295], ["Pd", "2i", 0.2505, 0.9964, 0.5018], ["Pd", "2i", 0.389, 0.6557, 0.8412], ["Pt", "1d", 0.5, 0, 0]], "relaxed_in": "r²SCAN", "before_relaxation": {"source": "a calculated one from the Alexandria database", "space_group": "P-1", "cell": {"a": 5.602, "b": 6.262, "c": 6.335, "alpha": 73.06, "beta": 64.62, "gamma": 78.25}, "sites": [["Mg", "2i", 0.1005, 0.3131, 0.1902], ["Mg", "2i", 0.3374, 0.3118, 0.6556], ["Pd", "1a", 0, 0, 0], ["Pd", "2i", 0.1762, 0.6638, 0.3296], ["Pd", "2i", 0.2505, 0.9965, 0.5018], ["Pd", "2i", 0.3902, 0.6556, 0.8407], ["Pt", "1d", 0.5, 0, 0]]}}, "notes_on_the_results": {"notes": ["No lower state came from starting with parallel spins."]}, "run_times": {"relaxation_and_ground_state": ["The learned potential PET-MAD, first guess at the structure, which DFT may not use (12 atoms): 12 s on 4 vCPUs (AMD EPYC).", "r²SCAN single point (12 atoms, 60 k-points, spin-polarised): 16 s on 4 vCPUs (AMD EPYC).", "r²SCAN single point, 4 runs (12 atoms): from 14 s (180 k-points, light settings) to 32 s (504 k-points) on 16 vCPUs (Intel Xeon), summing to 78 s.", "r²SCAN relaxation (12 atoms, 240 k-points, 5 steps): 29 s on 16 vCPUs (Intel Xeon).", "r²SCAN single point with band energies (12 atoms, 252 k-points, bands at 643 k-points): 79 s on 16 vCPUs (Intel Xeon).", "r²SCAN single point with density of states (12 atoms, 112 k-points, 896-point k-mesh for the density of states): 23 s on 16 vCPUs (Intel Xeon).", "r²SCAN+SOC single point with density of states (12 atoms, 112 k-points, 896-point k-mesh for the density of states): 3.1 min on 16 vCPUs (Intel Xeon).", "Together these used 1.8 vCPU-hours."]}}